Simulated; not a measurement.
{"formula": "SrMnO4", "space_group": "P2_1/c", "property": "magnetic ordering temperature, exchange couplings and magnons", "method": {"name": "r²SCAN+U (U = 1.7 eV on Mn) fit to collinear orders' energies, with a classical Monte Carlo", "program": "The DFT code and UppASD 6.0.2", "known_error": "On oxides and fluorides with a U it was mostly too low, and came within a quarter of the measured ordering temperature for 7 of 9 in our first test but only 1 of 11 in a second, where it gave 0.1 to 2 times the measured one, and it was far too high for a ferromagnetic iodide."}, "notes": ["These values belong to the calculated collinear order, which may well not be the real one, and another order would have others.", "The couplings are from the energies of collinear orders, with the relaxed crystal held. 27 runs were made, in cells of up to 48 atoms. The k-meshes have 30 to 60 points.", "The Curie–Weiss temperature is much rougher than an ordering temperature, and can have the wrong sign where couplings compete.", "A coupling's neighbours are the number of such pairs that an atom of its first site has, on average.", "With the same couplings, quantum spins S would have mean-field and Curie–Weiss temperatures (S + 1)/S times as large as these classical ones.", "With a U the couplings and magnons may still be too strong. Classical spins order too low, which can hide that in the temperature.", "The remaining notes are on the crystal's structure and ground state.", "In our tests on oxides, the gap in r²SCAN with a U missed measured ones by 0.5 eV on average, and was about as often too wide as too narrow.", "r²SCAN+U can choose the wrong magnetic order, or give one to a crystal that really has none."], "caution": "The crystal's structure or ground state is in some doubt; see the notes after the results.", "structure": {"cell": {"a": 6.722, "b": 7.374, "c": 8.569, "beta": 126.45}, "sites": [["Sr", "4e", 0.1721, 0.1577, 0.2729], ["Mn", "4e", 0.3101, 0.6651, 0.1975], ["O", "4e", 0.1143, 0.664, 0.6195], ["O", "4e", 0.2042, -0.0041, 0.7618], ["O", "4e", 0.3268, 0.6038, 0.0225], ["O", "4e", 0.4085, 0.2187, 0.1215]], "relaxed_in": "r²SCAN+U (U = 1.7 eV on Mn)", "starting_structure": "a guess, made by putting other elements into another crystal's structure, and relaxing or resizing it with learned potentials"}, "values": {"curie_temperature_K": 18, "mean_field_temperature_K": 28, "curie_weiss_temperature_K": 28, "model_keeps_the_order": true, "magnon_bandwidth_meV": 23, "spin_wave_stiffness_meV_Å2": 44, "exchange_stiffness_pJ_per_m": 0.21, "mean_spins_with_what_they_induce_μB": {"Mn": 1.0}, "chief_couplings": [{"pair": "Mn–Mn", "distance_Å": 4.24, "neighbours": 1, "J_meV": 0.89}, {"pair": "Mn–Mn", "distance_Å": 4.27, "neighbours": 2, "J_meV": 2.06}, {"pair": "Mn–Mn", "distance_Å": 4.46, "neighbours": 2, "J_meV": -0.05}, {"pair": "Mn–Mn", "distance_Å": 4.86, "neighbours": 1, "J_meV": -0.05}, {"pair": "Mn–Mn", "distance_Å": 5.56, "neighbours": 2, "J_meV": 0.48}, {"pair": "Mn–Mn", "distance_Å": 5.85, "neighbours": 1, "J_meV": 0.08}, {"pair": "Mn–Mn", "distance_Å": 6.02, "neighbours": 2, "J_meV": 0.17}, {"pair": "Mn–Mn", "distance_Å": 6.04, "neighbours": 1, "J_meV": 0.14}, {"pair": "Mn–Mn", "distance_Å": 6.49, "neighbours": 1, "J_meV": 0.04}, {"pair": "Mn–Mn", "distance_Å": 6.72, "neighbours": 2, "J_meV": -0.02}, {"pair": "Mn–Mn", "distance_Å": 7.08, "neighbours": 2, "J_meV": 0.1}, {"pair": "Mn–Mn", "distance_Å": 7.2, "neighbours": 2, "J_meV": 0.08}, {"pair": "Mn–Mn", "distance_Å": 7.26, "neighbours": 1, "J_meV": 0.04}, {"pair": "Mn–Mn", "distance_Å": 7.37, "neighbours": 2, "J_meV": 0.12}, {"pair": "Mn–Mn", "distance_Å": 7.47, "neighbours": 2, "J_meV": 0.06}]}, "ground_state": {"method": "r²SCAN+U", "program": "dft", "energy_above_hull_meV_per_atom": 110, "magnetic_order": "ferromagnetic", "kind_of_order_is_decided_in_this_method": false}, "notes_on_the_results": {"notes": ["They are fitted to E = −Σ J e·e over pairs of unit vectors, so a positive J favours parallel spins. There are 16 couplings, out to 7.9 Å, which take in those of longer bonds. Of the couplings, 1 is too small to tell from none, and taken as none. The fit misses the energies by 0.01 meV per spin, where those energies span 5.8 meV per spin.", "All of one atom's couplings add up to: Mn +7.13 meV.", "In the model this order is stable against every small turn, so no spiral, canting or other order lies lower.", "The magnons are from linear spin-wave theory without anisotropy. Their stiffness is the geometric mean of three principal values that run from 14 to 92 meV Å².", "The remaining notes are on the crystal's structure and ground state.", "The magnetic order is undecided, since the lowest states are too close to rank with confidence.", "The gap depends on the order: in r²SCAN+U and on the same k-points, another state, with opposed spins and no net moment, has a gap that is 0.25 eV wider."]}, "run_times": {"this_property": ["r²SCAN+U single point, 27 runs (spin-polarised): from 16 s (24 atoms, 60 k-points) to 64 s (48 atoms, 30 k-points) on 16 vCPUs (AMD EPYC), summing to 17 min.", "UppASD, classical Heisenberg Monte Carlo temperature scan with the model's ground state and spin waves (4 spins and 48 couplings per cell, supercells of some thousands of spins): 17 s on 16 vCPUs (Intel Xeon).", "Together these used 4.5 vCPU-hours."]}}